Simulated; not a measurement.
{"formula": "NaNi(CO3)(SO4)", "space_group": "P2_1", "property": "magnetic ground state among collinear orders", "method": {"name": "r²SCAN+U (U = 2.4 eV on Ni)", "program": "dft", "known_error": "On oxides and halides with a U in our tests, it told rightly whether a magnet has a net moment or is an antiferromagnet in 158 of 184, missed measured ordered moments by 0.3 μB on average, and gave an order to 10 of 11 that really have none. Its competing phases and elements may have used any of our builds. Put on one zero, their energies agreed within 0.13 meV per atom in nine of ten, but about one magnetic run in fifty ended in another state."}, "notes": ["The moments are spins alone, and a site's is that within a sphere whose radius is about 0.4 of its atom's shortest bond.", "A label such as O1 counts that element's sites, in the structure's order.", "In our tests on oxides of divalent Mn or Ni, the gap in r²SCAN with a U was mostly too narrow, by up to 1.8 eV."], "caution": "Some of these results are doubtful; see the notes after them.", "values": {"magnetic_order": "antiferromagnetic", "kind_of_order_is_decided_in_this_method": true, "net_moment_μB_per_formula_unit": 0.0, "site_moments_μB": {"Ni": [1.47, -1.47], "O1": [0.15, -0.15], "O5": [0.11, -0.11], "O7": [0.15, -0.15]}, "list_of_orders": [{"order": "the ground state's order (spins opposed in half of the Ni–Ni pairs at 4.76 Å, none at 5.00 Å, half at 5.03 Å and half at 7.52 Å)", "energy_meV_per_magnetic_atom": -8.2}, {"order": "spins opposed in half of the Ni–Ni pairs at 4.76 Å, all at 5.00 Å, half at 5.03 Å and half at 7.52 Å", "energy_meV_per_magnetic_atom": -5.8}, {"order": "spins opposed in all of the Ni–Ni pairs at 4.76 Å, none at 5.00 Å, all at 5.03 Å and all at 7.52 Å", "energy_meV_per_magnetic_atom": -0.4}, {"order": "spins opposed in all of the Ni–Ni pairs at 4.76 Å, none at 5.00 Å, all at 5.03 Å and none at 7.52 Å", "energy_meV_per_magnetic_atom": -0.4}, {"order": "parallel spins", "energy_meV_per_magnetic_atom": 0}]}, "structure": {"cell": {"a": 5.003, "b": 6.47, "c": 9.028, "beta": 88.92}, "sites": [["Na", "2a", 0.2152, 0, 0.2667], ["Ni", "2a", 0.2285, 0.2048, 0.8518], ["C", "2a", 0.3259, 0.2036, 0.5913], ["S", "2a", 0.2882, 0.7115, 0.9263], ["O", "2a", 0.0877, 0.2139, 0.6501], ["O", "2a", 0.1462, 0.7188, 0.0714], ["O", "2a", 0.2122, 0.5269, 0.8405], ["O", "2a", 0.2268, 0.8913, 0.8355], ["O", "2a", 0.3743, 0.1862, 0.4581], ["O", "2a", 0.4183, 0.1989, 0.0441], ["O", "2a", 0.5051, 0.2117, 0.6932]], "relaxed_in": "r²SCAN+U (U = 2.4 eV on Ni)", "starting_structure": "a calculated one from the Materials Project"}, "ground_state": {"method": "r²SCAN+U", "program": "dft", "energy_above_hull_meV_per_atom": 89}, "notes_on_the_results": {"notes": ["By their coarse meshes of k-points, the list's energies can be several meV off.", "The crystal's relaxation moved far from the starting structure.", "Spins are opposed in half of the Ni–Ni pairs at 4.76 Å and in none at 5.00 Å. The spins form alternating (012) layers, 3.7 Å apart.", "This is the lowest state found from 11 collinear starts. The list's distances and energies, per Ni, are from rougher runs with fewer k-points, on the structure relaxed from parallel spins. With the full k-points, and relaxed only where that promised a gain, this state lies 8.2 meV per Ni below parallel spins. Relaxing this order promised next to no gain, so its structure is the one to which the parallel start relaxed. The list leaves out further states, from 0.0 up."]}}